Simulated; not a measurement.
{"formula": "CuAl2", "space_group": "I4/mcm", "property": "surface energy and work function", "of": {"face": "(1 0 0)", "terminations": ["half a plane of Al, with Cu at 0.96 Å beneath it as cut", "half a plane of Al, with Al at 1.09 Å beneath it as cut"]}, "method": {"name": "r²SCAN on a slab", "program": "dft", "known_error": "In our r²SCAN tests, work functions were 0.2 eV too low on average and up to 0.7 (37 faces of 16 crystals), and five elements' mean surface energies within 21% of measurement; compounds' are untested."}, "notes": ["The surface stress is rough: in our test on one face of a metal, it went from 0.8 to 1.9 N/m with the mesh and the thickness.", "The cut leaves half of one plane on each side, and a face that ends in a whole plane can have very different values.", "The slab's two sides differ, so its energy and stress are their means, and any pair of numbers is in the order of the terminations.", "The slab is bare and stoichiometric. A learned potential (PET-OMat) chose its cut and starting positions, from which r²SCAN relaxed it, with its middle held. A reconstruction may have been missed, and no other thickness was tried.", "The remaining notes are on the crystal's structure and ground state.", "A real form can lie above another if it is made at high pressure or temperature. DFT can also misrank two forms, as r²SCAN puts rutile above anatase, and hcp Co above bcc."], "structure": {"cell": {"a": 5.997, "c": 4.805}, "sites": [["Cu", "4a", 0, 0, 0.25], ["Al", "8h", 0.1593, 0.6593, 0]], "relaxed_in": "r²SCAN", "starting_structure": "a measured one from the Crystallography Open Database", "slab": {"atoms": 60, "thickness_A": 15.0, "surface_cell": {"a": 4.8, "b": 11.99, "gamma": 90.0}}}, "values": {"mean_surface_energy_J_per_m2": 1.42, "work_function_eV": [4.47, 4.23], "mean_tensile_surface_stress_averaged_over_directions_N_per_m": -0.4, "outer_atoms_move_out_from_slab_middle_A": [{"Al": -0.31}, {"Al": -0.33}]}, "ground_state": {"method": "r²SCAN", "program": "dft", "energy_above_hull_meV_per_atom": 52, "magnetic_order": "none"}, "notes_on_the_results": {"notes": ["The cut breaks 27.8 Cu–Al (2.56 Å) and 17.4 Al–Al (2.70 to 3.07 Å) bonds per nm², for the two new faces together.", "Another cut of this face gives 1.52 J/m², as the mean of its two sides.", "Another cut of this face gives 1.5 J/m².", "The remaining notes are on the crystal's structure and ground state.", "The crystal lies 52 meV per atom above another structure of this formula, one from the Materials Project in space group Fm-3m."]}, "run_times": {"this_property": ["The learned potential PET-OMat, first guess at the structure, which DFT may not use (6 atoms): 12 s on 4 vCPUs (AMD EPYC).", "The learned potential PET-OMat, screening and relaxations of candidate slabs, 3 runs (at most 112 atoms): from 33 s (1 face) to 2.2 min (13 faces) on 16 vCPUs (Intel Xeon), summing to 3.4 min.", "r²SCAN relaxation in a fixed cell, 5 runs (cell with vacuum): from 80 s (30 atoms, 56 k-points, 4 steps) to 7.1 min (60 atoms, 32 k-points, 4 steps) on 16 vCPUs, summing to 19 min.", "r²SCAN single point, 6 runs: from 38 s (24 atoms, 144 k-points, cell with vacuum) to 5.5 min (60 atoms, 60 k-points, cell with vacuum) on 16 vCPUs, summing to 11 min.", "r²SCAN single point, 3 runs (6 atoms): from 17 s (2,304 k-points) to 36 s (2,640 k-points) on 4 vCPUs (AMD EPYC), summing to 71 s.", "Together these used 9.0 vCPU-hours.", "These runs were for 5 cuts of its faces together."]}}